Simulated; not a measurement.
{"fragment": "N(CH3)3", "formula": "C3H9N", "covered_by": "AlCl*, 10 in the cell, or 9.9 a nm²", "face": "Rh(111)", "about": "Part of a network of reactions for the thermal atomic layer deposition of Rh on itself. The slab was cut from the crystal at rev-vdW-DF2's lattice (a = 3.811 Å), and is 6.6 Å thick, with its lowest 50% of atoms held. In rev-vdW-DF2's tests of this slab with Cl, CO and an adatom, a finer k-mesh than the energies' moved an energy of adsorption by up to 0.01 eV (0.6%), a wider cell (where the site was the same) by 0.04 eV (2.1%), and more held layers by 0.06 eV (3.0%), where the percentages are of those energies' mean size. The clean slab has no moment in rev-vdW-DF2, but r²SCAN+rVV10 has a magnetic state that is 3 meV an atom lower, which isn't used.", "method": "Plane-wave PAW DFT in our DFT code. rev-vdW-DF2 made the structures and vibrations, from starts that learned potentials proposed, and r²SCAN+rVV10, optB88-vdW and RPBE are single points on those structures. optB88-vdW is close kin to rev-vdW-DF2, so their agreement shows little. RPBE has no dispersion, so it binds large fragments too weakly, to the slab and to each other. A star marks what is adsorbed. Energies are electronic, with no zero-point energy unless they say so. PET-MAD ran with D3 dispersion. The slab is Rh64, with its lowest 32 atoms held, in a cell of 1.01 nm² by 27.5 Å, with a dipole correction. Its k-mesh is 2×2 shifted for structures and 3×3 shifted for energies, which are extrapolated from a Gaussian smearing of 0.2 eV. Each energy had a search for lower electronic states. rev-vdW-DF2's also tested for a magnet, and the other methods have spin only where it found one. In a bond or a structure the slab's atoms are marked (s) and the layer's (l), and z is from the slab's highest atom under the layer alone. Atoms count as bonded within 1.22 times the sum of their covalent radii plus 0.1 Å, and hollows of different stacking aren't told apart. Wavenumbers are with the slab held still, so by the reduced mass the stretch of a bond to one of its atoms is too low, by up to about half where that atom is much the lighter. The layer is held still too, so the stretch of a heavy atom's bond to one of its light atoms can be several times too low. The layer's copies are spectators, and whatever the equation names is added to them. Every structure has that same count, which stay whole on the slab but are arranged anew, and its energy is taken against the layer alone, as its own search arranged it, which needn't be the lowest way. What is added can squeeze the spectators into the rest of a small cell, which can cost more than on a wide face at this coverage. Only a metal atom that is added, bare or in a complex, may bond to spectators, and not if one of its ligands is their like. Any other bond to one counts as another species, and so as another step. Whether such a layer would form, or last at a process's temperature, isn't tested here.", "the_layer_alone_in_rev-vdW-DF2": {"copies_by_their_bonds": {"Al to 3 Rh": 9, "Al to 4 Rh": 1}, "contacts_of_bonding_length_between_copies": {"Al–Al": 13, "Al–Cl": 10}}, "known_errors": ["Against 9 binding energies of H, O and small molecules on Ru, Rh and Ir, derived from measurements, the mean absolute error was 0.33 eV (29% of the mean size) in rev-vdW-DF2, 0.49 (43%) in r²SCAN+rVV10, 0.33 (29%) in optB88-vdW and 0.29 (25%) in RPBE. In rev-vdW-DF2, all of them were too strong. RPBE's error is mostly that of NH₃ and two alkanes, which it binds too weakly or not at all. In rev-vdW-DF2, 7 differences between them of over 0.2 eV (0.61 on average) were 25% off, and 100% had the right sign. So rev-vdW-DF2 missed our pass mark (0.2 eV and 25%, with differences under 50% off and 85% right in sign). Trends between faces are barely tested. No measured case had a halogen, a precursor or a large ligand, or was on Mo or a compound.", "That check is of clean faces. Among spectators only two values were checked, water's binding among O on Ru and CO's barrier to burning among O on Rh (with 0.44 of a layer, against the measured 0.5), and the mean absolute error was 0.18 eV (20% of the mean size) in rev-vdW-DF2, 0.33 (37%) in r²SCAN+rVV10, 0.18 (21%) in optB88-vdW and 0.27 (30%) in RPBE. These are too few for a pass.", "A lower arrangement may exist. A fragment that is no step's reactant has seldom had such a start.", "Of 161 random states and tops on covered faces, a search twice as long from another seed found one lower by over 0.1 eV for 29 (18%), by 1.12 eV at most, and only a higher one for 25. It found one for 1 of the 2 that had none.", "In 14 random cases with no spin in the narrower cells, VASP's r²SCAN+rVV10 gave the saddles' heights over their two ends within 0.008 eV of this program's on average (1.0% of their mean size), and 0.04 eV at worst."], "search": "The learned potential PET-MAD relaxed 72 starts, and then 32 changes to the lowest. Some were set aside, as a spectator broke up (20 starts); a spectator rose out of contact with the slab (3 starts); it bonded to a spectator (3 starts). Another learned potential relaxed the lowest again. DFT relaxed 5 of the proposed structures.", "reaction": "N(CH3)3(g) → N(CH3)3*", "its_energy_eV": {"covered": {"rev-vdW-DF2": -0.38, "r²SCAN+rVV10": -0.4, "optB88-vdW": -0.52, "RPBE": 0.16, "range": "0.68 eV, 186% of their mean size (0.14 eV without RPBE)", "signs": "differ, but only by RPBE's"}, "clean": {"rev-vdW-DF2": -1.33, "r²SCAN+rVV10": -1.6, "optB88-vdW": -1.4, "RPBE": -0.1}}, "rise_from_the_clean_face_eV": {"rev-vdW-DF2": 0.95, "r²SCAN+rVV10": 1.19, "optB88-vdW": 0.89, "RPBE": 0.27, "range": "0.92 eV, 112% of their mean size (0.30 eV without RPBE)", "signs": "agree"}, "in_rev-vdW-DF2": {"bonded": "it lies clear of the slab", "bonded_on_the_clean_face": "N to 1 Rh", "bonds_to_the_slab_Å": "none, and the nearest contact is 6.32 Å", "own_bonds_Å": {"C1–N5": 1.46, "N5–C6": 1.46, "N5–C10": 1.46}, "bader_charge_e": 0.02, "bader_charges_e": {"C1": 0.34, "N5": -0.95, "C6": 0.34, "C10": 0.34}, "work_function_eV": {"the_layer_alone": 5.01, "with_it": 4.77}, "wavenumbers_cm-1": "38 42 45 74 100 107 270 290 294 362 418 420 821 1029 1030 1035 1084 1085 1159 1258 1259 1390 1391 1425 1428 1428 1434 1446 1457 1457 2809 2812 2826 2963 2965 2967 3009 3011 3012", "to_the_nearest_spectators_Å": ["H4–Cl(l) 3.31", "N5–Cl(l) 3.41", "N5–Cl(l) 3.43"], "structure_Å": "C1 0.00 0.00 6.52; H2 0.52 0.89 6.13; H3 0.09 0.01 7.63; H4 0.51 -0.90 6.14; N5 -1.39 0.01 6.07; C6 -2.07 1.21 6.52; H7 -2.11 1.29 7.63; H8 -3.10 1.22 6.13; H9 -1.55 2.10 6.13; C10 -2.08 -1.19 6.53; H11 -2.13 -1.25 7.64; H12 -3.11 -1.19 6.14; H13 -1.57 -2.08 6.16; Cl(l) 0.48 -3.01 3.59; Cl(l) -3.31 0.26 3.27; Cl(l) -0.62 1.80 3.26"}, "notes": ["N(CH3)3* is bound differently on the clean face (N to 1 Rh), so the two faces' values are of unlike states."], "run_times": ["a search for a fragment's layers with the learned potential PET-MAD (96 atoms): 2,758 s on 16 vCPUs (AMD EPYC).", "anneals by molecular dynamics, and relaxations with a learned potential, and not DFT (84 atoms): 102 s on one shared H100.", "relaxations with a learned potential, and not DFT, 2 runs (84 to 97 atoms): 2 s each on one shared H100.", "rev-vdW-DF2 relaxation of a slab in our DFT code, 9 runs (84 to 97 atoms): 61 to 435 s each on 16 vCPUs (AMD EPYC, Intel Xeon).", "rev-vdW-DF2 single point on a slab in our DFT code, with a search for lower electronic states, 4 runs (84 to 97 atoms): 20 to 721 s each on 16 vCPUs (AMD EPYC, Intel Xeon).", "a search for a fragment's poses with the learned potential PET-MAD (77 atoms): 593 s on 16 vCPUs (Intel Xeon).", "a search for a fragment's poses among spectators with the learned potential PET-MAD (97 atoms): 759 s on 16 vCPUs (AMD EPYC).", "r²SCAN+rVV10 single point on a slab in our DFT code, with a search for lower electronic states, 2 runs (84 to 97 atoms): 185 to 363 s each on 16 vCPUs (AMD EPYC, Intel Xeon).", "optB88-vdW single point on a slab in our DFT code, with a search for lower electronic states, 2 runs (84 to 97 atoms): 59 to 81 s each on 16 vCPUs (AMD EPYC, Intel Xeon).", "RPBE single point on a slab in our DFT code, with a search for lower electronic states, 2 runs (84 to 97 atoms): 50 to 101 s each on 16 vCPUs (AMD EPYC).", "rev-vdW-DF2 force constants of an adsorbate by finite differences in our DFT code, 3 runs (97 atoms): 495 to 1,049 s each on 16 vCPUs (AMD EPYC)."]}